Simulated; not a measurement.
{"formula": "MgFe3Al9", "space_group": "C2/m", "property": "electric field gradients and quadrupole couplings", "method": {"name": "r²SCAN", "program": "dft", "known_error": "In our tests on 74 crystals, none a known magnet or with a U, 83 quadrupole couplings lay typically 10% from the measured ones, but small ones can be far off, and in four salts with nearly degenerate d orbitals Fe's Mössbauer splittings were mostly 1.6 to 3 times too large."}, "notes": ["The gradients are for atoms at rest. Vzz is the tensor's principal value of largest size. A coupling is the size of eQVzz/h, for the isotope's tabulated quadrupole moment Q (Stone, IAEA, INDC(NDS)-0833, 2021). A site's number counts its element's sites in the structure's order.", "The gradients are those of the magnetic state, whose order, uneven filling of the orbitals or slight distortion can give a site a gradient or an asymmetry that the structure's symmetry forbids. Where it makes a site's atoms differ, the largest is given. An NQR line leaves out the hyperfine field of that order, which would split it.", "The remaining notes are on the crystal's structure and ground state.", "r²SCAN puts the magnetic metals Cr, Fe and Co too low in energy beside many of their compounds, so one that has been made can seem unstable, most of all where that element is among its competing phases.", "r²SCAN can give a metal moments that are too large, or that the real one lacks, and can choose the wrong order."], "caution": "Some of these results are doubtful; see the notes after them.", "structure": {"cell": {"a": 4.969, "b": 12.4, "c": 6.656, "beta": 110.87}, "sites": [["Mg", "2a", 0, 0, 0], ["Fe", "2d", 0, 0.5, 0.5], ["Fe", "4e", 0.25, 0.25, 0], ["Al", "2c", 0, 0, 0.5], ["Al", "8j", 0.0922, 0.3894, 0.2121], ["Al", "8j", 0.172, 0.1759, 0.3358]], "relaxed_in": "r²SCAN", "starting_structure": "a calculated one from the Alexandria database"}, "values": {"sites": {"Mg": {"Vzz_1e21_V_per_m2": 0.34, "asymmetry": 0.19, "isotope": "25Mg", "quadrupole_coupling_size_MHz": 1.64, "highest_NQR_line_MHz": 0.49}, "Fe1": {"Vzz_1e21_V_per_m2": -0.54, "asymmetry": 0.84}, "Fe2": {"Vzz_1e21_V_per_m2": 4.38, "asymmetry": 0.92}, "Al1": {"Vzz_1e21_V_per_m2": -2.68, "asymmetry": 0.27, "Vzz_axis": "along a (towards a neighbouring Fe)", "isotope": "27Al", "quadrupole_coupling_size_MHz": 9.49, "highest_NQR_line_MHz": 2.81}, "Al2": {"Vzz_1e21_V_per_m2": 2.87, "asymmetry": 0.99, "isotope": "27Al", "quadrupole_coupling_size_MHz": 10.2, "highest_NQR_line_MHz": 2.7}, "Al3": {"Vzz_1e21_V_per_m2": -1.65, "asymmetry": 0.73, "Vzz_axis": "at 30° to its shortest bond (to Fe)", "isotope": "27Al", "quadrupole_coupling_size_MHz": 5.84, "highest_NQR_line_MHz": 1.62}}}, "ground_state": {"method": "r²SCAN", "program": "dft", "energy_above_hull_meV_per_atom": 40, "magnetic_order": "ferromagnetic"}, "notes_on_the_results": {"notes": ["By Löwdin's projections, Al1's p orbital along the axis of Vzz holds 0.87 electrons, and the two across it 0.75 each on average; Al2's p orbital along the axis of Vzz holds 0.71 electrons, and the two across it 0.85 each on average; Al3's p orbital along the axis of Vzz holds 0.83 electrons, and the two across it 0.73 each on average. These counts move charge from anions to cations, so they compare only between sites with like neighbours, and to about 0.03 electron. In our tests an imbalance of under 0.2 electron followed the gradient poorly.", "At Mg, Fe1 and Fe2, a coarser mesh of k-points may change the gradient by up to a quarter, or by 0.04 × 10²¹ V/m² where it is small.", "Where the asymmetry is near 1, Vzz's sign and axis say little."]}, "run_times": {"this_property": ["r²SCAN single point with electric field gradients, 2 runs (13 atoms, spin-polarised): 37 s (450 k-points) and 61 s (1,120 k-points) on 16 vCPUs.", "r²SCAN single point (13 atoms, 450 k-points, spin-polarised): 76 s on 16 vCPUs (Intel Xeon).", "Together these used 46 vCPU-minutes."]}}